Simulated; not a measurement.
{"formula": "SrTe2O6", "space_group": "P312", "property": "effective masses", "method": {"name": "r²SCAN without spin–orbit coupling or phonons, as the bare bands' conductivity masses, averaged over each edge's carriers at 300 K", "program": "The DFT code and BoltzTraP2 26.3.1", "known_error": "We have no test on bands as narrow as its holes', whose masses depend strongly on the functional, and whose real carriers often hop as small polarons, while in our tests the electrons' masses of 12 semiconductors were 8% off HSE06's."}, "notes": ["A carrier's mass is the harmonic mean over directions.", "The distance to the next band is the least at one k-point, among the states within 0.1 eV of the edge.", "Spin–orbit coupling on its heavy atoms can change the masses markedly.", "Coordinates of k are in the reciprocal axes of the conventional cell.", "The remaining notes are on the crystal's structure and ground state.", "The gap in r²SCAN is typically 20 to 30% too narrow, by our tests."], "caution": "The crystal's structure or ground state is in some doubt; see the notes after the results.", "structure": {"cell": {"a": 5.53, "c": 5.237}, "sites": [["Sr", "1a", 0, 0, 0], ["Te", "1d", "1/3", "2/3", 0.5], ["Te", "1f", "2/3", "1/3", 0.5], ["O", "6l", 0.0334, 0.3884, 0.7085]], "relaxed_in": "r²SCAN", "starting_structure": "a calculated one from the Open Quantum Materials Database"}, "values": {"electron_mass_mₑ": 1.4, "electron_masses_by_direction_mₑ": {"in the ab plane": 1.0, "along c": 4.1}, "electron_density_of_states_mass_mₑ": 1.5, "effective_density_of_conduction_states_at_300_K_per_cm3": 4.8e+19, "conduction_bottom_at": "A", "distance_to_the_next_conduction_band_eV": 0.64, "hole_mass_mₑ": 3.9, "hole_masses_by_direction_mₑ": {"in the ab plane": 3.3, "along c": 6.2}, "hole_density_of_states_mass_mₑ": 5.2, "effective_density_of_valence_states_at_300_K_per_cm3": 3e+20, "valence_top_at": "near k = (0.33, 0.33, 0.3)", "distance_to_the_next_valence_band_eV": 1.82}, "ground_state": {"method": "r²SCAN", "program": "dft", "energy_above_hull_meV_per_atom": 119, "magnetic_order": "none"}, "notes_on_the_results": {"notes": ["The remaining notes are on the crystal's structure and ground state.", "Another structure of this formula, one built by analogy with a form of BaTe₂O₆, in space group Cmcm, lies 58 meV per atom below the crystal."]}, "run_times": {"this_property": ["r²SCAN single point with band energies, 3 runs (9 atoms, 80 k-points): from 9 s (bands at 1 k-point) to 15 s (bands at 65 k-points) on 4 vCPUs (AMD EPYC), summing to 35 s.", "r²SCAN single point with band energies, 3 runs (9 atoms, 80 k-points): from 10 s (bands at 278 k-points) to 19 s (bands at 320 k-points) on 16 vCPUs (AMD EPYC), summing to 40 s.", "BoltzTraP2, band interpolation and Boltzmann transport (9 atoms, 3 bands, 355 irreducible k-points): 7 s on 4 vCPUs (AMD EPYC).", "Together these used 13 vCPU-minutes."]}}